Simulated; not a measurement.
{"formula": "Sr4Ni3O9", "space_group": "P321", "property": "Bader charges", "method": {"name": "r²SCAN+U (U = 2.4 eV on Ni), with Bader's analysis of the density", "program": "our DFT code", "known_error": "In our tests on over 100 crystals, our DFT code's and VASP's mean charges of an element differed by 0.01 e in the median, and by about 0.3 e at most, in perchlorates, where our DFT code's match a calculation with all the electrons."}, "notes": ["Sites are numbered by element in the order of the structure's list, and are given only where an element's atoms differ by 0.05 e or more.", "A Bader charge is not an oxidation state: in a salt it's usually smaller, and in an alloy it also counts how the atoms share the space.", "Our own script averages the atoms' charges, and gives any maximum of the density on a bond between two like atoms of a non-metal or metalloid to those atoms.", "The remaining notes are on the crystal's structure and ground state.", "In our tests on oxides of divalent Mn or Ni, the gap in r²SCAN with a U was mostly too narrow, by up to 1.8 eV.", "r²SCAN+U can choose the wrong magnetic order, or give one to a crystal that really has none."], "caution": "The crystal's structure or ground state is in some doubt; see the notes after the results.", "structure": {"cell": {"a": 9.453, "c": 7.771}, "sites": [["Sr", "3e", 0.3601, 0, 0], ["Sr", "3f", 0.3323, 0, 0.5], ["Sr", "6g", 0.0245, 0.6923, 0.2497], ["Ni", "1a", 0, 0, 0], ["Ni", "2c", 0, 0, 0.3407], ["Ni", "2d", "1/3", "2/3", 0.0966], ["Ni", "2d", "1/3", "2/3", 0.417], ["Ni", "2d", "1/3", "2/3", 0.7467], ["O", "3f", 0.8499, 0, 0.5], ["O", "6g", 0.0134, 0.165, 0.8005], ["O", "6g", 0.1731, 0.5197, 0.2572], ["O", "6g", 0.1818, 0.6733, 0.559], ["O", "6g", 0.1834, 0.6832, 0.9581]], "relaxed_in": "r²SCAN+U (U = 2.4 eV on Ni)", "starting_structure": "a calculated one from the Materials Project"}, "values": {"mean_charges_e": {"Sr": 1.61, "Ni": 1.4, "O": -1.19}, "charges_of_unlike_sites_e": {"Ni1": 1.23, "Ni2": 1.5, "Ni3": 1.49, "Ni4": 1.5, "Ni5": 1.22, "O1": -1.11, "O2": -1.23, "O3": -1.16, "O4": -1.18, "O5": -1.22}, "mean_basin_volumes_Å3": {"Sr": 15.8, "Ni": 8.0, "O": 12.6}}, "ground_state": {"method": "r²SCAN+U", "program": "our DFT code", "energy_above_hull_meV_per_atom": 0, "magnetic_order": "ferrimagnetic", "kind_of_order_is_decided_in_this_method": false}, "notes_on_the_results": {"notes": ["The remaining notes are on the crystal's structure and ground state.", "The magnetic order is undecided, since the lowest states are too close to rank with confidence."]}, "run_times": {"this_property": ["Our DFT code, r²SCAN+U single point with Bader charges (48 atoms, 72 k-points, spin-polarised): 3.9 min on 16 vCPUs (AMD EPYC)."]}}